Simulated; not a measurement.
{"formula": "Co2Al5", "space_group": "P6_3/mmc", "property": "Raman spectrum", "method": {"name": "harmonic modes at Γ, from force constants by perturbation theory in r²SCAN", "program": "The DFT code, with our own scripts for the modes and their symmetries", "known_error": "In our tests on 8 metals, half of 23 measured Raman lines were met within 2.1%, but three were 13 to 15% off."}, "notes": ["The lines' areas aren't calculated.", "The k-points can move a metal's low modes far: in our tests a denser mesh raised one by half in one metal, and made a large imaginary one real in another."], "caution": "Some of these results are doubtful; see the notes after them.", "values": {"lines_allowed_by_symmetry": 17, "strongest_line_cm-1": null, "strongest_line_percent_of_area": null, "strongest_line_efficiency_1e-9_per_cm_per_sr": null, "total_efficiency_1e-9_per_cm_per_sr": null, "lines": [{"frequency_cm-1": 160, "symmetry": "E2g", "kinetic_energy_and_motion": "Co 67%, Al 33%"}, {"frequency_cm-1": 171, "symmetry": "E2g", "kinetic_energy_and_motion": "Co 75%, Al 25%"}, {"frequency_cm-1": 172, "symmetry": "E1g", "kinetic_energy_and_motion": "Al 99%"}, {"frequency_cm-1": 184, "symmetry": "E1g", "kinetic_energy_and_motion": "Co 58%, Al 42%"}, {"frequency_cm-1": 201, "symmetry": "E2g", "kinetic_energy_and_motion": "Al 74%, Co 26%"}, {"frequency_cm-1": 208, "symmetry": "A1g", "kinetic_energy_and_motion": "Al 100%"}, {"frequency_cm-1": 227, "symmetry": "E1g", "kinetic_energy_and_motion": "Al 61%, Co 39%"}, {"frequency_cm-1": 232, "symmetry": "E2g", "kinetic_energy_and_motion": "Co 81%, Al 19%"}, {"frequency_cm-1": 235, "symmetry": "A1g", "kinetic_energy_and_motion": "Co 98%"}, {"frequency_cm-1": 249, "symmetry": "E2g", "kinetic_energy_and_motion": "Al 79%, Co 21%"}, {"frequency_cm-1": 291, "symmetry": "A1g", "kinetic_energy_and_motion": "Al 98%"}, {"frequency_cm-1": 328, "symmetry": "E1g", "kinetic_energy_and_motion": "Al 99%"}, {"frequency_cm-1": 329, "symmetry": "E2g", "kinetic_energy_and_motion": "Al 96%"}, {"frequency_cm-1": 369, "symmetry": "E2g", "kinetic_energy_and_motion": "Al 82%, Co 18%"}, {"frequency_cm-1": 372, "symmetry": "E1g", "kinetic_energy_and_motion": "Al 99%"}, {"frequency_cm-1": 427, "symmetry": "A1g", "kinetic_energy_and_motion": "Al 100%"}, {"frequency_cm-1": 430, "symmetry": "E2g", "kinetic_energy_and_motion": "Al 90%"}], "optical_modes_by_where_symmetry_allows_them": {"Raman": "4A1g + 5E1g + 8E2g", "infrared": "5A2u + 8E1u", "neither Raman nor infrared": "A1u + 3A2g + 5B1g + 3B1u + B2g + 5B2u + 6E2u"}}, "structure": {"cell": {"a": 7.613, "c": 7.52}, "sites": [["Co", "2c", "1/3", "2/3", 0.25], ["Co", "6h", 0.8731, 0.7462, 0.25], ["Al", "2a", 0, 0, 0], ["Al", "6h", 0.5318, 0.0636, 0.25], ["Al", "12k", 0.1938, 0.3876, 0.061]], "relaxed_in": "r²SCAN", "starting_structure": "a measured one from the Crystallography Open Database"}, "ground_state": {"method": "r²SCAN", "program": "dft", "energy_above_hull_meV_per_atom": 0, "magnetic_order": "none"}, "notes_on_the_results": {"notes": ["In r²SCAN the crystal has no gap, so any laser would be in resonance.", "A separate calculation of its harmonic spectrum, by frozen waves, found no imaginary mode at its own wavevectors."]}, "run_times": {"this_property": ["r²SCAN DFPT Γ-point phonons with their ground state (28 atoms, 7×7×7 k-mesh): 75 min on 16 vCPUs (AMD EPYC)."]}}